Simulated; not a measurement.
{"formula": "Ag3MnSc3S8", "space_group": "R-3m", "property": "band gap and magnetic moments under pressure", "method": {"name": "r²SCAN, from cells of slightly less and more volume with the shape and atoms relaxed, at 0 K", "program": "dft", "known_error": "In our tests of r²SCAN on nine mostly stiff crystals without moments, the gap's dE/d ln V was on average 1.0 eV from the measured one and its dE/dP 7 meV per GPa, though a soft crystal's error per GPa can be many times that, and those tests say nothing of a magnet's slopes."}, "notes": ["The remaining notes are on the crystal's structure and ground state.", "r²SCAN can choose the wrong magnetic order, or give one to a crystal that really has none."], "caution": "The crystal's structure or ground state is in some doubt; see the notes after the results.", "structure": {"cell": {"a": 7.359, "c": 19.335}, "sites": [["Ag", "9d", 0.5, 0, 0.5], ["Mn", "3a", 0, 0, 0], ["Sc", "9e", 0.5, 0, 0], ["S", "6c", 0, 0, 0.2596], ["S", "18h", 0.1547, 0.8453, 0.071]], "relaxed_in": "r²SCAN", "starting_structure": "a calculated one from the Alexandria database"}, "values": {"gap_slope_with_pressure_meV_per_GPa": -34.1, "gap_slope_with_log_volume_eV": 2.32, "least_direct_gap_slope_with_log_volume_eV": 1.43, "log_moment_slope_with_log_volume": 0.31, "hydrostatic_bulk_modulus_GPa": 68.0}, "ground_state": {"method": "r²SCAN", "program": "dft", "energy_above_hull_meV_per_atom": 54, "band_gap_eV": 0.36, "magnetic_order": "antiferromagnetic"}, "notes_on_the_results": {"notes": ["With 1% less and more volume (steps of 0.01 in ln V), and the shape and atoms relaxed, in the same magnetic order, the pressure changes by +0.70 and −0.67 GPa, which is a bulk modulus of 68.0 GPa. Each 1% of volume changes a by 0.27% and c by 0.46%.", "The r²SCAN gap changes by −25 meV when squeezed and by +22 meV when stretched, so dE/d ln V is 2.32 eV and dE/dP is −34.1 meV per GPa.", "The least direct gap changes by −15 meV when squeezed and by +14 meV when stretched, so its dE/d ln V is 1.43 eV and its dE/dP is −21.0 meV per GPa.", "The integral of the spin density's size, which is 0.28 μB per atom, changes by −0.29% when squeezed and by +0.33% when stretched, so d ln m/d ln V is 0.31.", "The remaining notes are on the crystal's structure and ground state.", "Without a U, the gap in r²SCAN of a compound with moments on an open d shell can be several times too narrow."]}, "run_times": {"this_property": ["r²SCAN relaxation in a fixed cell, 5 runs (30 atoms, 64 k-points, spin-polarised): from 20 s (1 step) to 33 s (3 steps) on 16 vCPUs (AMD EPYC), summing to 2.3 min.", "r²SCAN single point with band energies, 3 runs (30 atoms, 64 k-points, bands at 9 k-points, spin-polarised): 21 to 30 s each on 16 vCPUs (AMD EPYC), summing to 76 s.", "Together these used 57 vCPU-minutes."]}}